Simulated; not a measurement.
{"formula": "KCaCrO4", "space_group": "P2_1/m", "property": "effective masses", "method": {"name": "r²SCAN+U without spin–orbit coupling or phonons, as the bare bands' conductivity masses, averaged over each edge's carriers at 300 K", "program": "The DFT code and BoltzTraP2 26.3.1"}, "notes": ["A carrier's mass is the harmonic mean over directions.", "The distance to the next band is the least at one k-point, among the states within 0.1 eV of the edge.", "A density-of-states mass is that of one band with both spins which would hold as many carriers.", "The moments are held in their order, which a real crystal may have lost at 300 K. Another order, even of nearly the same energy, can halve or double a heavy mass.", "Values are capped at 50 mₑ. A heavier mass is only rough, and the interpolation's noise can make it far too light.", "These masses can depend strongly on the U, and with the same U two codes differed by a quarter in one of our tests. Real carriers in such a crystal may hop as small polarons, which are left out.", "Coordinates of k are in the reciprocal axes of the conventional cell.", "The remaining notes are on the crystal's structure and ground state.", "r²SCAN+U can choose the wrong magnetic order, or give one to a crystal that really has none."], "caution": "Some of these results are doubtful; see the notes after them.", "structure": {"cell": {"a": 5.736, "b": 5.703, "c": 7.191, "beta": 106.96}, "sites": [["K", "2e", 0.2026, 0.25, 0.4297], ["Ca", "2e", 0.2872, 0.25, 0.9533], ["Cr", "2e", 0.7418, 0.25, 0.8235], ["O", "2e", 0.9331, 0.25, 0.6836], ["O", "2e", 0.9302, 0.25, 0.0536], ["O", "4f", 0.4535, 0.5187, 0.2028]], "relaxed_in": "r²SCAN+U (U = 1 eV on Cr)", "starting_structure": "a calculated one from the Alexandria database"}, "values": {"electron_mass_mₑ": 4.6, "electron_masses_by_direction_mₑ": {"along b": 3.0, "at 2° from a": 3.7, "at 2° from the normal to the ab plane": 19}, "electron_density_of_states_mass_mₑ": 3.0, "effective_density_of_conduction_states_at_300_K_per_cm3": 1.3e+20, "conduction_bottom_at": "Γ", "distance_to_the_next_conduction_band_of_its_spin_eV": 0.17, "distance_to_the_conduction_bottom_of_the_other_spin_eV": 0.81, "hole_mass_mₑ": 11, "hole_masses_by_direction_mₑ": {"along b": 4.2, "at 8° from a": 48, "at 8° from the normal to the ab plane": "over 50"}, "hole_density_of_states_mass_mₑ": 8.1, "effective_density_of_valence_states_at_300_K_per_cm3": 5.8e+20, "valence_top_at": "near k = (0.25, 0, 0.2)", "distance_to_the_next_valence_band_of_its_spin_eV": 0.07, "distance_to_the_valence_top_of_the_other_spin_eV": 2.3}, "ground_state": {"method": "r²SCAN+U", "program": "dft", "energy_above_hull_meV_per_atom": 81, "magnetic_order": "ferromagnetic", "kind_of_order_is_decided_in_this_method": false}, "notes_on_the_results": {"notes": ["Holes, whose edge lies at a point near k = (0.25, 0, 0.2): 4.22 mₑ along b, 48.3 at 8° from a and 86 at 8° from the normal to the ab plane, with a harmonic mean of 11.1. Their density-of-states mass, that of one band with both spins which would hold as many carriers as all their valleys do, is 8.15 mₑ. At the edge's own wavevector, the next band of its spin lies 0.18 eV lower. Among the states within 0.1 eV of the edge, that vertical distance falls to about 0.07 eV. The other spin's edge lies about 2.30 eV lower.", "The gap of these bands, 0.48 eV, is well under HSE06's, 2.24, but HSE06 can overstate the gaps of such compounds, so either may be the nearer.", "The real crystal may be a metal, without these band edges.", "The remaining notes are on the crystal's structure and ground state.", "The magnetic order is undecided, since the lowest states are too close to rank with confidence.", "The gap depends on the order: in r²SCAN+U and on the same k-points, another state, with opposed spins and no net moment, has a gap that is 0.19 eV wider.", "In our tests on oxides of tetravalent or pentavalent Cr, so narrow a gap in r²SCAN with a U was typically a quarter of HSE06's. So it may be several times too narrow, though the only one that we could set against measurement was too wide."], "on_the_method": {"known_error": "We have no test on magnets or on bands as narrow as its electrons' and holes', whose masses depend strongly on the functional and the U, and whose real carriers often hop as small polarons."}}, "run_times": {"this_property": ["r²SCAN+U single point with band energies, 5 runs (14 atoms, 200 k-points, spin-polarised): from 17 s (bands at 1 k-point) to 45 s (bands at 320 k-points) on 16 vCPUs (Intel Xeon), summing to 2.6 min.", "BoltzTraP2, band interpolation and Boltzmann transport (14 atoms, 4 bands, 332 irreducible k-points): 6 s on 4 vCPUs (Intel Xeon).", "Together these used 43 vCPU-minutes."]}}